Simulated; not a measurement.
{"material": "amorphous SiO₂/largely crystalline HfO₂ with an oxide layer of 75% Li and 25% Ga", "family": "dipole layers between amorphous silica and largely crystalline hafnia", "design": {"dopant": "Li", "codopant": "Ga", "share": 25}, "added_cations_1e14_per_cm2": {"Ga": 1.81, "Li": 5.44}, "method": "Learned potentials made this structure. NEP89 quenched the two films, and PET-MAD relaxed them, and then, with every mass set to 25 u, melted the middle of the stack at 5000 K, held it at 3200 K for 4.5 ps, cooled it to 1400 K in 9 ps and then to 100 K, and relaxed it. r²SCAN at 500 eV (PAW, Γ point, dipole correction) then relaxed it for up to 12 steps, towards 0.12 eV/Å. Atoms tagged 0 stayed where the potentials put them, and those tagged 2 moved as one body. The undoped stacks' and crystalline oxides' values were calculated beforehand in the DFT code, with the same PAW files. A threshold shift is the vacuum step of a blank, which is the same stack with a layer of HfO₂, less this stack's.", "check_against_measurements": "This method missed its check: for six elements, differences between mean shifts were 0.32 V off, where 0.25 was allowed and predicting no change gives 0.44. That supports a large change's direction, and not its size. The other quantities are unchecked. No measured shift was compared for Ga. No measured shift was compared for Li.", "limits": "There is no silicon channel, gate metal or fixed charge, and the layer was put at the interface by hand. The potentials have no explicit long-range electrostatics. PET-MAD's energies favour large dipoles more than r²SCAN's do, so it probably exaggerates differences between layers. The slab's free faces can set its gap. The melt's height is fixed by an assumed volume for each oxide, which the added thickness mostly repeats.", "note": "This is one small glass. Its step scatters from glass to glass by 0.6 to 1.2 V, depending on the layer, so only the mean of many is a prediction. A state's shares are as the DFT code divides it among the atoms, and another division would give other shares.", "zero_of_the_shifts": "The blank only adds HfO₂ to HfO₂, which should shift nothing, yet its vacuum step lies 0.26 ± 0.05 V from that of the stack with no layer, for an unknown cause. So the zero of these shifts is unsure by about that much, and those from the blank were mostly more negative than the measured ones.", "threshold_shift_of_all_cells_V": {"mean": -0.715, "standard_error": 0.075, "cells": 126, "mean_from_the_stack_with_no_layer": -0.449}, "r2SCAN": {"vacuum_step_hafnia_less_silica_eV": -1.115, "slab_gap_eV": 3.463, "highest_filled_state_shares": {"Si": 0.04, "O": 0.94, "Hf": 0.01, "Ga": 0.0, "Li": 0.02}, "lowest_empty_state_shares": {"Si": 0.0, "O": 0.46, "Hf": 0.5, "Ga": 0.03, "Li": 0.01}, "threshold_shift_V": -0.906, "largest_force_left_eV_per_angstrom": 0.11, "dopants": {"Ga": {"effective_coordination_number": 3.91, "oxygen_bond_angstrom": 1.838, "share_of_its_oxygens_on_Si": 0.25, "share_of_its_oxygens_on_Hf": 0.88}, "Li": {"effective_coordination_number": 2.83, "oxygen_bond_angstrom": 1.924, "share_of_its_oxygens_on_Si": 0.56, "share_of_its_oxygens_on_Hf": 0.69}}, "Si_O_Si_bridges": 40, "oxygens_on_one_Si": 15, "O_O_bonds": 0}, "structure_from_the_learned_potentials": {"cell_angstrom": [10.5, 10.5, 28.0], "elements": "Si O O Si O O Si O O O O O O O O O O O Si Si O Si O O O O Si Si O O Si O O Si Si O Si O Si Si O O O O Si Si O O O O O O O Si Si O O O Si Si Si O O Si O O O Si O O O Si O Hf Hf O Hf O O O Hf O O Hf O O O O O O Hf Hf Hf O O O O Hf O Hf Hf O O Hf Hf O O Hf O Hf Hf O Hf O Hf O Hf O O O O O Hf O O Hf O O O Hf O O O O O O O O O O O Hf O Hf Ga O Li O O Li O Li Li O O Ga Li Li", "tags": "11011001011100100110111101100100010001010000011110010010001101101000101011122212211221222112121122221112122112222112111122112212112121122122111211111111111111", "positions_angstrom": [[3.943, 9.741, 11.685], [3.576, 6.445, 10.143], [6.627, 9.704, 5.643], [8.293, 0.556, 13.767], [8.292, 6.035, 12.43], [6.718, 4.893, 7.837], [4.509, 2.993, 8.55], [5.934, 2.852, 9.325], [7.6, 8.615, 7.935], [1.0, 9.404, 13.469], [5.65, 6.063, 12.326], [8.213, 9.905, 10.282], [5.556, 5.339, 5.5], [1.045, 4.351, 6.16], [4.264, 9.785, 10.082], [8.348, 3.036, 8.5], [1.243, 9.675, 5.774], [7.241, 4.841, 10.379], [4.806, 5.524, 13.659], [0.204, 8.68, 6.55], [3.352, 8.233, 12.019], [9.265, 0.49, 11.099], [2.59, 0.2, 11.806], [1.713, 7.985, 9.937], [4.457, 6.346, 7.619], [8.684, 9.477, 13.539], [2.498, 7.173, 11.103], [7.862, 9.688, 6.72], [9.864, 2.401, 6.463], [9.765, 1.425, 9.825], [4.021, 10.445, 8.66], [7.293, 3.114, 6.052], [2.915, 6.08, 5.526], [10.285, 2.924, 9.652], [3.371, 5.82, 8.682], [4.822, 3.277, 6.97], [7.117, 3.914, 9.08], [8.399, 9.191, 16.272], [1.555, 5.878, 6.416], [7.026, 6.089, 11.427], [3.652, 4.265, 9.1], [3.831, 10.454, 5.539], [1.917, 5.953, 7.997], [3.85, 1.557, 8.749], [6.113, 4.17, 6.498], [1.074, 10.346, 12.177], [6.974, 7.502, 10.52], [1.075, 7.222, 14.932], [5.143, 10.066, 12.618], [1.891, 1.73, 6.392], [5.171, 9.845, 7.678], [0.057, 1.072, 12.202], [8.015, 0.734, 7.208], [0.844, 2.901, 6.897], [7.426, 8.002, 15.656], [9.223, 9.119, 6.042], [2.683, 10.059, 7.824], [0.941, 3.118, 8.51], [0.25, 8.497, 9.683], [7.965, 8.444, 9.586], [2.395, 0.167, 6.337], [2.399, 3.392, 15.56], [6.573, 7.291, 16.885], [8.362, 2.306, 7.029], [0.134, 9.68, 10.874], [4.749, 7.971, 5.62], [0.517, 7.113, 6.159], [4.431, 6.442, 6.005], [9.394, 7.63, 9.776], [0.293, 8.938, 8.157], [10.118, 4.027, 10.682], [5.069, 9.499, 6.079], [2.358, 0.491, 18.008], [6.371, 1.834, 18.426], [10.169, 8.685, 14.861], [3.789, 9.036, 20.681], [4.906, 7.288, 20.97], [6.272, 0.285, 22.442], [2.52, 7.768, 17.888], [3.788, 5.541, 20.681], [4.904, 0.287, 20.967], [1.43, 6.535, 12.06], [5.296, 3.722, 18.869], [7.57, 9.03, 22.07], [3.789, 2.039, 20.679], [0.318, 9.608, 16.56], [9.04, 5.534, 20.682], [6.316, 2.031, 20.484], [8.714, 0.281, 22.492], [7.67, 0.332, 18.31], [1.705, 5.283, 14.806], [2.321, 9.035, 22.074], [9.325, 4.055, 17.109], [3.465, 3.789, 22.494], [4.726, 6.603, 14.888], [2.432, 3.743, 18.432], [8.714, 3.779, 22.491], [4.904, 3.79, 20.967], [8.719, 7.283, 22.498], [7.566, 2.03, 22.068], [3.759, 3.749, 16.912], [9.429, 0.955, 14.899], [5.664, 4.528, 16.585], [2.319, 2.037, 22.069], [1.538, 5.879, 18.276], [1.023, 3.787, 22.443], [9.041, 9.03, 20.681], [1.125, 9.101, 18.333], [8.18, 5.256, 18.093], [10.158, 7.282, 20.973], [10.154, 3.782, 20.968], [1.07, 9.026, 20.49], [7.569, 5.531, 22.07], [10.371, 0.36, 18.795], [9.157, 0.496, 16.975], [3.47, 7.289, 22.5], [1.156, 2.14, 18.434], [0.143, 7.339, 18.791], [8.722, 7.067, 15.079], [5.092, 0.298, 18.833], [6.317, 9.029, 20.486], [6.277, 7.283, 22.444], [4.396, 7.436, 16.668], [10.286, 3.686, 18.898], [6.273, 3.785, 22.442], [2.318, 5.538, 22.073], [4.956, 1.916, 16.741], [1.066, 2.031, 20.486], [7.767, 2.525, 17.066], [6.599, 3.065, 15.283], [6.317, 5.532, 20.485], [5.558, 4.095, 13.996], [1.067, 5.531, 20.488], [8.264, 4.188, 15.192], [10.456, 2.213, 16.828], [3.465, 0.288, 22.492], [9.038, 2.03, 20.678], [6.443, 8.545, 14.577], [1.027, 7.282, 22.449], [1.023, 0.287, 22.443], [6.941, 1.209, 14.497], [6.286, 5.514, 18.293], [4.974, 7.024, 18.705], [10.155, 0.281, 20.968], [8.907, 5.497, 14.041], [8.17, 1.082, 12.204], [5.394, 10.047, 14.466], [3.084, 5.688, 16.772], [0.448, 5.231, 16.743], [2.064, 7.818, 13.434], [0.067, 4.71, 13.89], [6.697, 9.264, 18.678], [0.411, 2.224, 14.868], [3.224, 5.217, 13.493], [4.287, 9.381, 16.253], [4.03, 0.283, 17.323], [0.182, 5.216, 11.896], [6.695, 8.905, 12.77]]}, "structure_after_r2SCAN": {"cell_angstrom": [10.5, 10.5, 28.0], "elements": "Si O O Si O O Si O O O O O O O O O O O Si Si O Si O O O O Si Si O O Si O O Si Si O Si O Si Si O O O O Si Si O O O O O O O Si Si O O O Si Si Si O O Si O O O Si O O O Si O Hf Hf O Hf O O O Hf O O Hf O O O O O O Hf Hf Hf O O O O Hf O Hf Hf O O Hf Hf O O Hf O Hf Hf O Hf O Hf O Hf O O O O O Hf O O Hf O O O Hf O O O O O O O O O O O Hf O Hf Ga O Li O O Li O Li Li O O Ga Li Li", "tags": "11011001011100100110111101100100010001010000011110010010001101101000101011122212211221222112121122221112122112222112111122112212112121122122111211111111111111", "positions_angstrom": [[3.988, 9.745, 11.649], [3.597, 6.457, 10.133], [6.627, 9.704, 5.643], [8.297, 0.483, 13.614], [8.369, 6.087, 12.322], [6.718, 4.893, 7.837], [4.509, 2.993, 8.55], [5.932, 2.862, 9.329], [7.6, 8.615, 7.935], [1.065, 9.428, 13.39], [5.702, 6.053, 12.204], [8.261, 9.912, 10.219], [5.556, 5.339, 5.5], [1.045, 4.351, 6.16], [4.281, 9.741, 10.049], [8.348, 3.036, 8.5], [1.243, 9.675, 5.774], [7.3, 4.843, 10.35], [4.846, 5.444, 13.478], [0.204, 8.68, 6.55], [3.392, 8.245, 12.008], [9.323, 0.484, 11.034], [2.652, 0.222, 11.752], [1.742, 8.01, 9.938], [4.457, 6.346, 7.619], [8.729, 9.427, 13.302], [2.532, 7.189, 11.095], [7.862, 9.688, 6.72], [9.864, 2.401, 6.463], [9.806, 1.416, 9.759], [4.021, 10.445, 8.66], [7.293, 3.114, 6.052], [2.915, 6.08, 5.526], [10.247, 2.936, 9.606], [3.371, 5.82, 8.682], [4.822, 3.277, 6.97], [7.117, 3.914, 9.08], [8.434, 9.118, 16.054], [1.555, 5.878, 6.416], [7.086, 6.108, 11.355], [3.652, 4.265, 9.1], [3.831, 10.454, 5.539], [1.917, 5.953, 7.997], [3.85, 1.557, 8.749], [6.113, 4.17, 6.498], [1.134, 10.387, 12.116], [6.996, 7.524, 10.476], [1.12, 7.17, 14.79], [5.223, 10.067, 12.534], [1.891, 1.73, 6.392], [5.171, 9.845, 7.678], [0.131, 1.121, 12.14], [8.015, 0.734, 7.208], [0.844, 2.901, 6.897], [7.483, 7.906, 15.454], [9.223, 9.119, 6.042], [2.683, 10.059, 7.824], [0.941, 3.118, 8.51], [0.274, 8.496, 9.679], [8.0, 8.451, 9.557], [2.395, 0.167, 6.337], [2.478, 3.358, 15.312], [6.633, 7.203, 16.679], [8.362, 2.306, 7.029], [0.166, 9.714, 10.835], [4.749, 7.971, 5.62], [0.517, 7.113, 6.159], [4.431, 6.442, 6.005], [9.422, 7.625, 9.776], [0.293, 8.938, 8.157], [10.044, 4.052, 10.614], [5.069, 9.499, 6.079], [2.427, 0.397, 17.764], [6.429, 1.762, 18.191], [10.204, 8.617, 14.68], [3.892, 8.952, 20.44], [5.009, 7.203, 20.729], [6.374, 0.2, 22.202], [2.599, 7.696, 17.668], [3.89, 5.457, 20.441], [5.007, 0.202, 20.726], [1.455, 6.562, 12.054], [5.385, 3.642, 18.637], [7.673, 8.946, 21.83], [3.892, 1.954, 20.439], [0.351, 9.524, 16.362], [9.142, 5.449, 20.441], [6.418, 1.946, 20.243], [8.817, 0.196, 22.252], [7.728, 0.255, 18.099], [1.772, 5.23, 14.563], [2.424, 8.95, 21.834], [9.402, 3.96, 16.877], [3.568, 3.704, 22.253], [4.734, 6.505, 14.711], [2.518, 3.629, 18.188], [8.817, 3.694, 22.251], [5.007, 3.705, 20.727], [8.822, 7.198, 22.258], [7.669, 1.945, 21.828], [3.824, 3.693, 16.668], [9.438, 0.873, 14.729], [5.756, 4.446, 16.36], [2.421, 1.952, 21.829], [1.595, 5.789, 18.04], [1.125, 3.703, 22.203], [9.144, 8.946, 20.44], [1.206, 9.018, 18.102], [8.269, 5.178, 17.853], [10.261, 7.198, 20.732], [10.257, 3.697, 20.728], [1.172, 8.941, 20.25], [7.672, 5.447, 21.83], [10.451, 0.286, 18.572], [9.213, 0.424, 16.781], [3.573, 7.205, 22.26], [1.232, 2.051, 18.188], [0.226, 7.254, 18.556], [8.792, 6.977, 14.923], [5.159, 0.216, 18.59], [6.42, 8.944, 20.246], [6.38, 7.198, 22.203], [4.45, 7.365, 16.483], [10.377, 3.614, 18.656], [6.375, 3.701, 22.201], [2.421, 5.453, 21.833], [5.005, 1.847, 16.507], [1.168, 1.946, 20.245], [7.835, 2.45, 16.858], [6.647, 2.987, 15.075], [6.419, 5.448, 20.245], [5.624, 4.023, 13.785], [1.17, 5.446, 20.247], [8.337, 4.078, 14.966], [10.532, 2.13, 16.588], [3.568, 0.204, 22.252], [9.141, 1.945, 20.437], [6.504, 8.414, 14.355], [1.13, 7.197, 22.208], [1.126, 0.202, 22.202], [6.946, 1.085, 14.361], [6.382, 5.435, 18.064], [5.052, 6.94, 18.494], [10.258, 0.197, 20.728], [8.98, 5.419, 13.876], [8.221, 1.115, 12.095], [5.473, 9.942, 14.364], [3.147, 5.62, 16.576], [0.525, 5.134, 16.502], [2.158, 7.888, 13.421], [0.13, 4.623, 13.684], [6.755, 9.184, 18.432], [0.37, 2.182, 14.515], [3.284, 5.121, 13.235], [4.359, 9.303, 16.027], [4.099, 0.22, 17.076], [0.203, 5.25, 11.757], [6.728, 8.845, 12.581]]}, "run_times": ["melt and quench of 2 cells with the learned potential PET-MAD, 64 runs (158 atoms): 2,067 to 6,569 s each on 4 vCPUs (AMD EPYC, Intel Xeon).", "r²SCAN relaxation, 126 runs (158 atoms): 96 to 869 s each on 16 vCPUs (AMD EPYC, Intel Xeon).", "HSE06 single point, 4 runs (158 atoms): 362 to 880 s each on 16 vCPUs (AMD EPYC, Intel Xeon)."]}